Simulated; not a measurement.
{"series": "Knocking H, kicked with any ligands of its own, off bare W(110), along the normal, after a modification (added H)", "what_changes": "the coverage, and with it the site", "about": "These values are gathered from the members' own records, and the series may have further members that aren't given here. A pair of members is compared in the methods that have both. The methods disagree on it if two put it in opposite orders, each by more than any stated margin, and it's otherwise too close to tell if one is within that margin. Signs are counted likewise. A percentage is null where the mean size is within the margin. Agreement between methods doesn't show that they're right.", "quantities": [{"quantity": "the least kick that takes it off, in eV", "methods_and_checks": ["Molecular dynamics in r²SCAN in VASP, on few k-points, with each threshold found to within 3%. Where surfaces are compared, each has one site, chosen for its few bonds to the host, and beside a foreign atom if any is. It needn't be the easiest site. A group's atoms all get the same velocity, and the threshold for a recoil of just one of them could be quite different. A sample was searched again in other functionals. Three thresholds in r²SCAN were checked against electron-beam damage. A threshold's largest part is the energy to free an atom, which was checked by 24 elements' cohesive energies, without zero-point or spin–orbit terms. In r²SCAN those are a mean of 0.36 eV (6%) off, and the differences between elements 0.51 eV (25%), of which 94% have the right sign. The three thresholds meet the marks that were set beforehand, but those differences miss theirs, of 20%, so a comparison between elemental solids is rough."], "members": [{"member": "1 in the cell, or 1.2 per nm²: H from atom 60, with 3 bonds to W", "r²SCAN": 3.19}, {"member": "3 in the cell, or 3.5 per nm²: H from atom 60, with 3 bonds to W", "r²SCAN": 3.26}, {"member": "4 in the cell, or 4.7 per nm²: H from atom 63, with 3 bonds to W", "r²SCAN": 3.24}, {"member": "6 in the cell, or 7.1 per nm²: H from atom 63, with 3 bonds to W", "r²SCAN": 3.17}, {"member": "9 in the cell, or 10.6 per nm²: H from atom 37, with 3 bonds to W", "r²SCAN": 3.36}, {"member": "12 in the cell, or 14.2 per nm²: H from atom 33, with 3 bonds to W", "r²SCAN": 3.21}, {"member": "18 in the cell, or 21.2 per nm²: H from atom 42, with 2 bonds to W", "r²SCAN": 2.91}, {"member": "24 in the cell, or 28.3 per nm²: H from atom 80, with 1 bond to W", "r²SCAN": 2.5}]}, {"quantity": "the frozen removal energy, in eV", "methods_and_checks": ["In VASP, on few k-points. The energy to take the kicked atoms far away with every atom frozen, theirs and the slab's, as single points on the r²SCAN structure. The slab and the free atoms are each neutral, and each the lowest that a few starting spins led to. The other methods start from r²SCAN's electronic states, and only rVV10 has long-range dispersion. Nothing relaxes, so it's more than a desorption energy. It can't be measured."], "members": [{"member": "1 in the cell, or 1.2 per nm²: H from atom 60, with 3 bonds to W", "r²SCAN": 3.16, "r²SCAN+rVV10": 3.2, "PBEsol": 3.22, "RPBE": 2.88}, {"member": "3 in the cell, or 3.5 per nm²: H from atom 60, with 3 bonds to W", "r²SCAN": 3.23, "r²SCAN+rVV10": 3.27, "PBEsol": 3.31, "RPBE": 2.96}, {"member": "4 in the cell, or 4.7 per nm²: H from atom 63, with 3 bonds to W", "r²SCAN": 3.17, "r²SCAN+rVV10": 3.21, "PBEsol": 3.24, "RPBE": 2.89}, {"member": "6 in the cell, or 7.1 per nm²: H from atom 63, with 3 bonds to W", "r²SCAN": 3.14, "r²SCAN+rVV10": 3.18, "PBEsol": 3.2, "RPBE": 2.85}, {"member": "9 in the cell, or 10.6 per nm²: H from atom 37, with 3 bonds to W", "r²SCAN": 3.24, "r²SCAN+rVV10": 3.28, "PBEsol": 3.33, "RPBE": 2.98}, {"member": "12 in the cell, or 14.2 per nm²: H from atom 33, with 3 bonds to W", "r²SCAN": 3.13, "r²SCAN+rVV10": 3.17, "PBEsol": 3.24, "RPBE": 2.88}, {"member": "18 in the cell, or 21.2 per nm²: H from atom 42, with 2 bonds to W", "r²SCAN": 2.88, "r²SCAN+rVV10": 2.92, "PBEsol": 2.99, "RPBE": 2.64}, {"member": "24 in the cell, or 28.3 per nm²: H from atom 80, with 1 bond to W", "r²SCAN": 2.47, "r²SCAN+rVV10": 2.51, "PBEsol": 2.62, "RPBE": 2.26}], "agreement": {"margin": 0.1, "all methods": {"on_each_member's_sign": {"agree": 8, "disagree": 0}, "on_each_pair's_order": {"agree": 13, "disagree": 0, "too_close_to_tell": 15}}, "r²SCAN+rVV10 against r²SCAN": {"on_each_member's_sign": {"agree": 8, "disagree": 0}, "on_each_pair's_order": {"agree": 14, "disagree": 0, "too_close_to_tell": 14}, "mean_difference": 0.04, "mean_absolute_difference_as_percent_of_the_mean_size": 1.3, "mean_absolute_difference_in_changes_between_members_as_percent_of_their_mean_size": 0.0}, "PBEsol against r²SCAN": {"on_each_member's_sign": {"agree": 8, "disagree": 0}, "on_each_pair's_order": {"agree": 13, "disagree": 0, "too_close_to_tell": 15}, "mean_difference": 0.0913, "mean_absolute_difference_as_percent_of_the_mean_size": 3.0, "mean_absolute_difference_in_changes_between_members_as_percent_of_their_mean_size": 13.9}, "RPBE against r²SCAN": {"on_each_member's_sign": {"agree": 8, "disagree": 0}, "on_each_pair's_order": {"agree": 13, "disagree": 0, "too_close_to_tell": 15}, "mean_difference": -0.26, "mean_absolute_difference_as_percent_of_the_mean_size": 8.5, "mean_absolute_difference_in_changes_between_members_as_percent_of_their_mean_size": 11.8}}}]}